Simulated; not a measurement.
{"formula": "RbKTl2O2", "space_group": "Cm", "property": "phonon spectrum", "method": {"name": "harmonic phonons by finite displacements in r²SCAN", "program": "The DFT code for the forces and phonopy 4.13 for the interpolation, with our own scripts for the force constants and sums", "known_error": "In our tests of r²SCAN on insulators without moments, the highest optical frequency at Γ, without any longitudinal shift, was typically 1.3% from the measured one (91 crystals) and the entropy at 298 K 1.2% (62), with nine in ten within about 6 and 4%, but one soft polar mode was 30% too low."}, "notes": ["The force constants are from frozen waves at 6 distinct wavevectors, on a superlattice that is at least 7 Å across.", "The LO–TO splitting is from Born charges and ε∞ found by perturbation theory with r²SCAN.", "The optical frequencies at Γ are without the shift of the longitudinal modes.", "On a superlattice under 10 Å across the displacements may be off by 5% or more, since it has few of the long waves on which they rest.", "The sums over the modes are given whether or not the crystal survives to each temperature, and leave out anharmonicity and thermal expansion.", "An instability between the calculated wavevectors could be missed, as could a weak one to a uniform strain.", "The Debye temperature is that of a Debye spectrum with the same mean frequency, and can lie far from the usual one, which rests on the sound waves.", "The dispersion's lines are in the reciprocal axes of the conventional cell, and run from Γ up to the wave that doubles the primitive cell. A point with * is interpolated, which is least sure for the lowest branches, and can make a real mode imaginary. At ζ = 0 the longitudinal modes have their shift for that direction. On a superlattice under 10 Å across, a low mode with * can be off by half or more, as one was in our test of HfVGe.", "Wavevectors q are in the reciprocal axes of the conventional cell.", "The vibrations are calculated without spin–orbit coupling, which can shift them with such heavy atoms.", "The remaining notes are on the crystal's structure and ground state.", "The gap in r²SCAN is typically 20 to 30% too narrow, by our tests."], "structure": {"cell": {"a": 13.361, "b": 3.657, "c": 6.336, "beta": 106.65}, "sites": [["Rb", "2a", 0, 0, 0], ["K", "2a", 0.2564, 0, 0.6928], ["Tl", "2a", 0.48, 0, 0.491], ["Tl", "2a", 0.7635, 0, 0.1929], ["O", "2a", 0.3709, 0, 0.1298], ["O", "2a", 0.871, 0, 0.556]], "relaxed_in": "r²SCAN", "starting_structure": "a calculated one from the Open Quantum Materials Database"}, "values": {"has_imaginary_modes": false, "highest_frequency_cm-1": 441, "optical_frequencies_at_gamma_cm-1": [51, 61, 69, 83, 86, 89, 113, 126, 145, 212, 228, 264, 276, 333, 371], "highest_longitudinal_frequency_at_gamma_cm-1": 441, "frequencies_at_zone_boundary_cm-1": {"q = (1, 0, 0)": [20, 24, 40, 49, 57, 69, 82, 84, 86, 116, 126, 142, 212, 231, 260, 271, 343, 439], "q = (0, 0, 1/2)": [27, 31, 43, 56, 57, 67, 85, 86, 96, 115, 129, 145, 214, 227, 274, 316, 322, 390], "q = (1, 0, 1/2)": [32, 36, 48, 55, 62, 62, 80, 83, 97, 111, 127, 144, 214, 229, 273, 327, 336, 382], "q = (1/2, 1/2, 1/2)": [54, 57, 60, 62, 76, 85, 86, 96, 108, 122, 129, 147, 241, 245, 253, 256, 346, 352], "q = (1/2, 1/2, 0)": [54, 57, 68, 69, 77, 87, 94, 100, 105, 115, 127, 148, 242, 248, 272, 277, 324, 344]}, "dispersion_cm-1": {"(ζ, 0, 0)": {"ζ = 0": [0, 0, 0, 51, 61, 69, 83, 86, 92, 115, 126, 146, 212, 228, 264, 276, 333, 438], "ζ = 1/4*": [7, 9, 14, 51, 60, 69, 83, 86, 91, 115, 126, 145, 212, 229, 262, 276, 334, 438], "ζ = 1/2*": [14, 16, 27, 50, 59, 69, 83, 86, 88, 116, 126, 144, 212, 230, 260, 275, 338, 439], "ζ = 3/4*": [19, 22, 36, 50, 58, 69, 82, 85, 86, 116, 126, 142, 212, 230, 259, 273, 341, 439], "ζ = 1": [20, 24, 40, 49, 57, 69, 82, 84, 86, 116, 126, 142, 212, 231, 260, 271, 343, 439]}, "(0, ζ, 0)": {"ζ = 0": [0, 0, 0, 51, 61, 69, 83, 86, 89, 113, 126, 145, 228, 264, 276, 333, 343, 371], "ζ = 1/4*": [28, 39, 50, 61, 74, 84, 88, 90, 107, 119, 120, 136, 248, 252, 269, 308, 343, 348], "ζ = 1/2*": [54, 57, 68, 69, 77, 87, 93, 101, 104, 115, 127, 148, 241, 248, 271, 278, 330, 339], "ζ = 3/4*": [35, 44, 46, 61, 81, 84, 86, 90, 108, 118, 123, 134, 243, 251, 272, 298, 330, 365], "ζ = 1": [20, 24, 40, 49, 57, 69, 82, 84, 86, 116, 126, 142, 212, 231, 260, 271, 343, 439]}, "(0, 0, ζ)": {"ζ = 0": [0, 0, 0, 51, 61, 69, 83, 86, 93, 113, 135, 147, 212, 228, 273, 310, 333, 405], "ζ = 1/8*": [10, 11, 21, 51, 61, 68, 81, 86, 95, 113, 134, 147, 213, 228, 274, 311, 331, 403], "ζ = 1/4*": [18, 20, 39, 50, 60, 67, 81, 86, 96, 113, 132, 145, 213, 228, 274, 312, 328, 397], "ζ = 3/8*": [24, 28, 45, 52, 59, 67, 84, 85, 96, 115, 130, 145, 214, 228, 274, 315, 324, 392], "ζ = 1/2": [27, 31, 43, 56, 57, 67, 85, 86, 96, 115, 129, 145, 214, 227, 274, 316, 322, 390]}}, "density_of_states": {"bin_width_cm-1": 25, "percent_of_modes": [2, 10, 15, 19, 11, 10, 0, 0, 1, 8, 8, 3, 2, 7, 3, 1, 0, 0]}, "mean_frequency_cm-1": 152, "mean_frequency_by_element_cm-1": {"Rb": 87, "K": 120, "Tl": 74, "O": 280}, "debye_temperature_of_the_mean_frequency_K": 292, "widest_gap_cm-1": 62, "branch_groups": [{"branches": 12, "range_cm-1": [0, 150], "kinetic_energy_percent": {"Tl": 48, "Rb": 25, "K": 24}}, {"branches": 6, "range_cm-1": [212, 441], "kinetic_energy_percent": {"O": 95}}], "zero_point_energy_meV_per_atom": 28.3, "vibrational_free_energy_meV_per_atom": {"50 K": 27, "100 K": 20, "200 K": -5, "298 K": -41, "600 K": -195, "1000 K": -458}, "vibrational_entropy_J_per_K_mol_atoms": {"50 K": 7.4, "100 K": 17.1, "200 K": 30.7, "298 K": 39.8, "600 K": 56.6, "1000 K": 69.2}, "isochoric_heat_capacity_J_per_K_mol_atoms": {"50 K": 10.7, "100 K": 17.0, "200 K": 21.9, "298 K": 23.4, "600 K": 24.5, "1000 K": 24.8}, "isochoric_specific_heat_at_298_K_J_per_g_K": 0.249, "mean_on_site_force_constant_N_per_m": {"Rb": 43, "K": 36, "Tl": 96, "O": 78}, "rms_displacement_along_one_axis_at_298_K_Å": {"Rb": 0.138, "K": 0.148, "Tl": 0.129, "O": 0.136}, "rms_displacement_along_one_axis_at_0_K_Å": {"Rb": 0.051, "K": 0.063, "Tl": 0.039, "O": 0.067}, "rms_displacement_by_axis_at_298_K_Å": {"Rb": {"a": 0.144, "b": 0.134, "c": 0.138}, "K": {"a": 0.154, "b": 0.143, "c": 0.146}, "Tl": {"a": 0.138, "b": 0.124, "c": 0.13}, "O": {"a": 0.157, "b": 0.125, "c": 0.123}}}, "ground_state": {"method": "r²SCAN", "program": "dft", "energy_above_hull_meV_per_atom": 4, "magnetic_order": "none"}, "notes_on_the_results": {"notes": ["The zone's boundary is listed only where a wave doubles the cell. The softest mode there has 77% of its kinetic energy on Tl and 11% on Rb, and moves the atoms mostly along b."]}, "run_times": {"this_property": ["r²SCAN single point, 25 runs (6 atoms, 192 k-points): 22 to 34 s each on 4 vCPUs (Intel Xeon), summing to 12 min.", "r²SCAN single point, 72 runs (12 atoms, 96 k-points): 5 to 22 s each on 16 vCPUs, summing to 14 min.", "r²SCAN DFPT permittivity and Born charges with their ground state (6 atoms, 120 k-points, further k-points of its own for the field's response): 16 s on 16 vCPUs (Intel Xeon).", "phonopy, phonon spectrum and thermal properties from given force constants (6 atoms): 2 s on 4 vCPUs (Intel Xeon).", "phonopy, phonon density of states from given force constants (6 atoms): 2 s on 4 vCPUs (Intel Xeon).", "phonopy, phonon dispersion from given force constants (6 atoms): 1 s on 4 vCPUs (Intel Xeon).", "Together these used 4.5 vCPU-hours."]}}